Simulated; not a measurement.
{"formula": "Ca2Zr3O8", "space_group": "C2/m", "property": "large polarons", "method": {"name": "r²SCAN, by Fröhlich's model and Feynman's solution of it, from the band masses, the Born charges and the vibrations at Γ", "program": "dft", "known_error": "In our tests on six simple semiconductors and halides, the electrons' coupling lay within 20% of the value that follows from measurements in five (listed by Devreese, arXiv:cond-mat/0004497) and was half of it in CuCl (whose measured phonon we took from memory), and holes, edges of d or f bands and compounds of Pb, Bi or Po weren't tested."}, "notes": ["Masses are in electron masses, at the polar phonons' energy from each band edge, and α is the Fröhlich coupling. The model leaves out short-range forces, which can trap a carrier whatever its α.", "Here k is in the reciprocal vectors of the cell that is given.", "The remaining notes are on the crystal's structure and ground state.", "The gap in r²SCAN is typically 20 to 30% too narrow, by our tests."], "caution": "Some of these results are doubtful; see the notes after them.", "values": {"electron_frohlich_coupling": 3.14, "electron_polaron_binding_meV": 243, "electron_polaron_mass_m_e": 2.4, "hole_frohlich_coupling": null, "hole_polaron_binding_meV": null, "hole_polaron_mass_m_e": null, "mean_longitudinal_polar_phonon_meV": 75}, "structure": {"cell": {"a": 11.301, "b": 6.514, "c": 5.422, "beta": 111.2}, "sites": [["Ca", "4i", 0.2799, 0, 0.849], ["Zr", "2a", 0, 0, 0], ["Zr", "4h", 0, 0.2639, 0.5], ["O", "4i", 0.1017, 0, 0.4138], ["O", "4i", 0.3968, 0, 0.5687], ["O", "8j", 0.1109, 0.2185, 0.8974]], "relaxed_in": "r²SCAN", "starting_structure": "a calculated one from the Open Quantum Materials Database"}, "ground_state": {"method": "r²SCAN", "program": "dft", "energy_above_hull_meV_per_atom": 59, "magnetic_order": "none"}, "notes_on_the_results": {"notes": ["ε∞ is 3.73 and ε₀ is 16.3, and 1/ε∞ − 1/ε₀, as a mean over directions, is 0.206. The longitudinal polar modes that screen most lie between 49 and 85 meV.", "Electrons, at the zone-boundary point k = (0, 0, 0.5): the conductivity mass is 1.1, and α uses ⟨√m⟩² = 1.2. Summed over the polar modes, α is 3.14, and with a mean phonon of 74 meV the length √(ħ/2mω) is 6.5 Å. The polaron is bound by 243 meV, and its mass is 2.4. By direction and band, the masses run from about 0.73 to 2.9 or more, so one mass stands for them only roughly.", "Holes, at a point near k = (0.01, 0.49, 0.49): the conductivity mass is 2.2, and α uses ⟨√m⟩² = 2.6. Summed over the polar modes, α is 4.54, and with a mean phonon of 75 meV the length √(ħ/2mω) is 4.4 Å. The polaron is bound by 363 meV, and its mass is 11. With the band's anisotropy, the coupling is taken to add to the polaron's mass as α = 5.46 would in a round band. By direction and band, the masses run from about 1.4 to 9.2 or more, so one mass stands for them only roughly. So heavy a carrier, with so short a length, may really be a small polaron, which this model doesn't describe. None of these numbers for the holes counts as a value, since in r²SCAN another valley at a point near k = (0, 0.57, 0), or a flat stretch of the band, lies within 0.05 eV of their edge, and the model leaves that out.", "The remaining notes are on the crystal's structure and ground state.", "Learned potentials relaxed some other structures of this formula and put them higher, and DFT didn't calculate them, so one may still be lower."]}, "run_times": {"this_property": ["r²SCAN DFPT Γ-point phonons, permittivity and Born charges with their ground state (13 atoms, 60 k-points, further k-points of its own for the field's response): 16 s on 16 vCPUs (AMD EPYC).", "r²SCAN single point with band energies, 2 runs (13 atoms, 60 k-points): 11 s (bands at 105 k-points) and 12 s (bands at 393 k-points) on 16 vCPUs (AMD EPYC).", "r²SCAN single point with band energies, 6 runs (13 atoms, 60 k-points): from 8 s (bands at 1 k-point) to 16 s (bands at 15 k-points) on 4 vCPUs (AMD EPYC), summing to 69 s.", "Together these used 15 vCPU-minutes."]}}